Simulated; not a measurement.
{"formula": "TaCoP", "space_group": "Pnma", "property": "a calculation that gave no result", "of": {"calculation": "a search for hops in a learned potential", "settings": {"ion": "Co", "by": "vacancy"}}, "method": {"name": "a search for hops in a learned potential, for the crystal as relaxed in r²SCAN", "program": "UPET 0.3.1, and the DFT code"}, "notes": ["The remaining notes are on the crystal's structure and ground state.", "r²SCAN can give a metal moments that are too large, or that the real one lacks, and can choose the wrong order."], "structure": {"cell": {"a": 6.073, "b": 3.566, "c": 6.94}, "sites": [["Ta", "4c", 0.0223, 0.25, 0.1717], ["Co", "4c", 0.1439, 0.25, 0.5656], ["P", "4c", 0.2795, 0.25, 0.8796]], "relaxed_in": "r²SCAN", "starting_structure": "a calculated one from the Materials Project"}, "ground_state": {"method": "r²SCAN", "program": "dft", "energy_above_hull_meV_per_atom": 0, "magnetic_order": "ferromagnetic"}, "notes_on_the_results": {"notes": ["No barrier is given for Co by vacancies, since the lowest path that was found between Co's own sites needs a hop of 2.66 Å, while P's lie 2.25 Å from them, so that a cycle of jumps through those, which isn't tried, may be lower. So DFT had no sound path to calculate. The search ran in the learned potential PET-OMat, in a supercell of 48 atoms that repeats every 9.2 Å, with the crystal's lattice held. The vacancy and its saddles were then relaxed again in a cell of 288 atoms (15.7 Å), whose energies are given. Energies are counted from the vacancy's lowest form. The lowest hop is one of 2.66 Å, with its saddle at 2.96 eV. Of 7 candidate hops, 1 was followed to a saddle. As the potential relaxes them, without DFT, the hops that it followed to a saddle cross the crystal along b at 2.96 eV, which fails a check and may be far off. That figure doesn't count as a value. Every barrier, place, length and energy here, but the perfect crystal's, comes from structures that the learned potential relaxed and DFT didn't. Within one search, any second potential only recalculates the energies, with no atom moved, and its figures aren't given here."]}, "run_times": {"this_calculation": ["The learned potential PET-OMat, relaxations and nudged elastic bands for a vacancy's hops, then single points of the smaller cell in MACE-MPA-0 (47 atoms, at least 1 path, minima and saddles relaxed again with 287 atoms): 94 s on 16 vCPUs (AMD EPYC)."]}}